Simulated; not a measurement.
{"formula": "RuBi4Br2", "space_group": "C2/m", "property": "relaxed structure and formation energy", "method": {"name": "r²SCAN+rVV10", "program": "dft", "known_error": "On layered crystals in our tests, it missed measured formation enthalpies by 0.08 eV per atom and volumes by 1.9% on average. Its competing phases and elements may have used any of our builds. Put on one zero, their energies agreed within 0.13 meV per atom in nine of ten, but about one magnetic run in fifty ended in another state."}, "notes": ["DFT took every step of the relaxation. No distortion of lower symmetry was looked for, except any that an order of spins or orbitals brings, so the crystal may be unstable against one.", "The values with spin–orbit coupling rest on a further run, with no atom moved. All the others leave it out. In our tests on four compounds of Pb, formation energies lay 0.12 eV per atom below measured enthalpies on average without the coupling, and 0.03 below with it.", "The hull is built from a list of measured and predicted phases of these elements, in the same method. Most of those were relaxed by a learned potential and then loosely by DFT, which in a few left the potential's cell as it was.", "In our tests the cohesive energies of 22 transition metals missed by 0.4 eV per atom on average, and a compound carries its elements' errors in proportion.", "Without spin–orbit coupling, which lowers free atoms of Tl, Pb, Bi and Po, the cohesive energy is too high.", "A label such as Bi1 counts that element's sites, in the structure's order.", "A crystal with this formula and space group has been made, but this one began from another, predicted structure, and needn't have the same arrangement of atoms.", "The formation energy is relative to hcp Ru, rhombohedral Bi and solid Br₂.", "Its two gaps alone don't show whether spin–orbit coupling has inverted the bands.", "Without spin–orbit coupling, the gap in r²SCAN+rVV10 of a compound of Pb, Bi or Po can be far wider than the real one, as it is in PbTe and Bi₂Te₃."], "caution": "Some of these results are doubtful; see the notes after them.", "structure": {"cell": {"a": 15.91, "b": 6.766, "c": 10.589, "beta": 129.49}, "sites": [["Ru", "4g", 0, 0.2092, 0], ["Bi", "4i", 0.0874, 0, 0.2843], ["Bi", "4i", 0.1723, 0, 0.0632], ["Bi", "4i", 0.3366, 0, 0.7788], ["Bi", "4i", 0.444, 0, 0.1377], ["Br", "4i", 0.1035, 0, 0.7274], ["Br", "4i", 0.3252, 0, 0.4288]], "relaxed_in": "r²SCAN+rVV10", "before_relaxation": {"source": "a calculated one from the Alexandria database", "space_group": "C2/m", "cell": {"a": 17.065, "b": 6.867, "c": 11.994, "beta": 134.38}, "sites": [["Ru", "4g", 0, 0.2092, 0], ["Bi", "4i", 0.0756, 0, 0.2595], ["Bi", "4i", 0.1811, 0, 0.1032], ["Bi", "4i", 0.3344, 0, 0.7742], ["Bi", "4i", 0.4401, 0, 0.1087], ["Br", "4i", 0.1323, 0, 0.8079], ["Br", "4i", 0.3183, 0, 0.4511]]}}, "values": {"formation_energy_eV_per_atom": -0.329, "energy_above_hull_meV_per_atom": 0, "cohesive_energy_eV_per_atom": 3.16, "band_gap_eV": 0.57, "gap_is_direct": false, "least_direct_gap_eV": 0.58, "density_g_per_cm3": 8.28, "volume_Å3_per_atom": 31.42, "magnetic_order": "none", "formation_energy_with_spin_orbit_eV_per_atom": -0.286, "band_gap_with_spin_orbit_eV": 0.62, "least_direct_gap_with_spin_orbit_eV": 0.67, "dimensions_of_bonding": 2, "is_polar": false, "nearest_neighbours_Å": {"Ru–Bi": 2.76, "Bi–Br": 2.96}, "neighbours": {"Ru": "8 Bi at 2.76 to 2.91 Å and 1 Ru at 2.83 Å", "Bi1 and Bi2": "2 Ru at 2.76 to 2.77 Å, 2 Br at 2.96 to 3.05 Å and 2 Bi at 3.36 to 3.37 Å", "Bi3": "2 Ru at 2.89 Å, 2 Bi at 3.01 and 3.02 Å and 1 Br at 3.39 Å [1 more Br at 3.59 Å]", "Bi4": "2 Ru at 2.91 Å and 2 Bi at 3.01 and 3.02 Å", "Br1": "3 Bi (1 at 2.96, 1 at 2.98 and 1 at 3.39 Å, the nearest two 69° apart)", "Br2": "2 Bi at 2.99 and 3.05 Å (68° apart)"}, "lowest_mixture_of_other_formulas": [{"formula": "Bi", "share_of_atoms": 0.476}, {"formula": "BiBr3", "space_group": "C2/m", "share_of_atoms": 0.381, "formation_energy_eV_per_atom": -0.814, "structure_is_from": "the Materials Project"}, {"formula": "Ru", "share_of_atoms": 0.143}], "energy_above_that_mixture_meV_per_atom": -19}, "notes_on_the_results": {"notes": ["With a gap as narrow as this crystal's, r²SCAN+rVV10 can put the wrong valley lowest, as it does in Ge.", "The crystal's relaxation moved far from the starting structure.", "The strongest bonds, judged by their lengths, form layers, and the shortest contact between those is Bi–Br at 3.59 Å.", "Another structure of this formula, one built by analogy with a form of RuBi₄I₂, in space group I4/m, lies 1 meV per atom above the crystal, which counts as a tie, and has nearly the same volume.", "No moments survive from a start with parallel spins.", "The band gap is indirect, from the zone-boundary point k = (1, 0, 0) to the zone-boundary point k = (1, 0, −0.5). The least direct gap lies at the zone-boundary point k = (1, 0, −0.5). Here k is in the reciprocal axes of the conventional cell."]}, "run_times": {"relaxation_and_ground_state": ["The learned potential PET-MAD, first guess at the structure, which DFT may not use (14 atoms): 10 s on 4 vCPUs (AMD EPYC).", "r²SCAN+rVV10 single point, 5 runs (14 atoms): from 11 s (24 k-points, spin-polarised) to 22 s (128 k-points) on 16 vCPUs (Intel Xeon), summing to 78 s.", "r²SCAN+rVV10 single point (14 atoms, 30 k-points): 13 s on 4 vCPUs (Intel Xeon).", "r²SCAN+rVV10 relaxation, 7 runs (14 atoms): from 10 s (24 k-points, 2 steps) to 33 s (24 k-points, 12 steps) on 16 vCPUs, summing to 2.1 min.", "r²SCAN+rVV10 single point with band energies, 2 runs (14 atoms, 60 k-points): 23 s (bands at 23 k-points) and 24 s (bands at 102 k-points) on 16 vCPUs (Intel Xeon).", "r²SCAN+rVV10+SOC single point with band energies, 2 runs (14 atoms, 30 k-points): 12 s (bands at 11 k-points) and 44 s (with a search for the band edges over many further k-points) on 16 vCPUs.", "Together these used 84 vCPU-minutes."]}}